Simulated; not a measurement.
{"formula": "NaAgGaCl5", "space_group": "C2/c", "property": "effective masses", "method": {"name": "r²SCAN+rVV10 without spin–orbit coupling or phonons, as the bare bands' conductivity masses, averaged over each edge's carriers at 300 K", "program": "The DFT code and BoltzTraP2 26.3.1", "known_error": "We have no test on bands as narrow as its holes', whose masses depend strongly on the functional, and whose real carriers often hop as small polarons, while in our tests the electrons' masses of 12 semiconductors were 8% off HSE06's."}, "notes": ["A carrier's mass is the harmonic mean over directions.", "The distance to the next band is the least at one k-point, among the states within 0.1 eV of the edge.", "Coordinates of k are in the reciprocal axes of the conventional cell.", "The remaining notes are on the crystal's structure and ground state.", "r²SCAN+rVV10 puts Cu's and Ag's filled d levels too high, so such a compound's gap is typically 1 to 2 eV too narrow, and can close."], "structure": {"cell": {"a": 9.306, "b": 10.641, "c": 9.341, "beta": 115.98}, "sites": [["Na", "4a", 0, 0, 0], ["Ag", "4e", 0, 0.3359, 0.25], ["Ga", "4e", 0, 0.6598, 0.25], ["Cl", "4e", 0, 0.1086, 0.25], ["Cl", "8f", 0.1309, 0.2263, 0.6547], ["Cl", "8f", 0.1614, 0.4694, 0.9357]], "relaxed_in": "r²SCAN+rVV10", "starting_structure": "a calculated one from the Alexandria database"}, "values": {"electron_mass_mₑ": 0.5, "electron_masses_by_direction_mₑ": {"along b": 0.45, "at 6° from the normal to the bc plane": 0.51, "at 6° from c": 0.55}, "electron_density_of_states_mass_mₑ": 0.49, "effective_density_of_conduction_states_at_300_K_per_cm3": 8.6e+18, "conduction_bottom_at": "Γ", "distance_to_the_next_conduction_band_eV": 0.76, "hole_mass_mₑ": 12, "hole_masses_by_direction_mₑ": {"at 9° from [101]": 7.8, "along b": 13, "at 9° from [10−1]": 26}, "hole_density_of_states_mass_mₑ": 16, "effective_density_of_valence_states_at_300_K_per_cm3": 1.6e+21, "valence_top_at": "near k = (0.67, 0, −0.47)", "distance_to_the_next_valence_band_eV": 0.0}, "ground_state": {"method": "r²SCAN+rVV10", "program": "dft", "energy_above_hull_meV_per_atom": 67, "magnetic_order": "none"}, "run_times": {"this_property": ["r²SCAN+rVV10 single point with band energies, 5 runs (16 atoms, 30 k-points): from 18 s (bands at 44 k-points) to 58 s (bands at 320 k-points) on 16 vCPUs (Intel Xeon), summing to 3.2 min.", "r²SCAN+rVV10 single point with band energies (16 atoms, 30 k-points, bands at 1 k-point): 17 s on 4 vCPUs (Intel Xeon).", "BoltzTraP2, band interpolation and Boltzmann transport (16 atoms, 6 bands, 446 irreducible k-points): 3 s on 4 vCPUs (AMD EPYC).", "Together these used 53 vCPU-minutes."]}}